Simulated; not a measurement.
{"material": "amorphous Hf₀.₇Lu₀.₃O₁.₈₅ on Si", "family": "amorphous insulators on silicon, germanium and other cubic channels", "design": {"channel": "Si", "host": "Hf", "guest": "Lu", "share": 0.3, "nitrogen": 0}, "what": "one periodic stack of amorphous Hf₀.₇Lu₀.₃O₁.₈₅ and Si(001), with two interfaces", "formula": "Hf28Lu12O90Si88", "method": "A stack is periodic, with two abrupt interfaces on Si(001), and has no native oxide, interlayer, hydrogen or fixed charge. The insulator has just enough extra anions to take the electrons of the faces' cut bonds. The insulator was melted and quenched between the faces by the learned potential PET-MAD, with every mass set to 25 u, under restraints that keep the channel whole, its back bonds free of anions, the anions apart and the film unpolarised. Then r²SCAN relaxed it for up to about eight steps at one k-point, with the channel's inner planes held, and lined up the two sides by the potentials at their atoms. The insulator's edges are medians over 6 cells of the glass alone, which PET-MAD quenched and r²SCAN relaxed. They are from PBE0 with 1/ε∞ of exact exchange, in one snapshot of PET-MAD's zero-point and 300 K vibrations. The channel's edges are HSE06's at r²SCAN's lattice, with the valence edge raised as spin–orbit coupling raises r²SCAN's. The code is our DFT code, but for the channel's lattice and spin–orbit shift and the glass's ε∞, which are VASP's.", "check_against_measurements": {"summary": "This method failed its check, against internal photoemission from one group on 12 channels and photoemission from seven groups on silicon. Between channels, a change in the insulator's conduction edge over the channel's valence edge was 0.68 eV off (root mean square), where 0.5 was allowed and predicting no change gives 0.70. A change of insulator was 0.69 eV off for electrons, against 0.64, and 0.87 for holes, against 0.92. Without silica, both were about twice as far off as predicting no change. Against internal photoemission, the conduction edges of insulators other than silica lay 0.5 eV too low on silicon, on average, and 0.5 eV too high on germanium. Barriers for holes were 0.7 eV too high on average, and Al₂O₃'s and HfO₂'s on silicon 0.9 to 2.3 eV too high. Nine of the alloy channels weren't compared, SiGe among them. The channel's gap, which the barrier for electrons subtracts, is unchecked, as are the density, the permittivity and the bonds.", "properties": {}}, "caveats": ["The potential feels no long-range field, and it sets where the ions near the interface end up, and so the interface's dipole. Melting eight pairs again in r²SCAN moved their mean barriers by up to 0.7 eV, and the standard errors leave that out.", "A stack has a gap if r²SCAN gives it over 0.3 eV at its one k-point. The others are averaged in, and the mean is unsound if they are the majority.", "By our own rule, a cell is partly crystallised if its cations' strongest Bragg peak is over half a perfect crystal's. Glassy ones have 0.15 to 0.4 of it, and some lie between.", "The hybrid's gaps of these glasses can miss those of real films by about 2 eV either way. Silica's is 9.9 eV against a measured 8.9 (Afanas'ev and Stesmans, 2000)."], "against_photoemission": "This very pair wasn't compared. In the check's HfO₂ on Si, the insulator's conduction edge over the channel's valence edge is 0.65 eV below the median of 3 series of measurements (whose values span 0.1 eV), and the barrier for holes is 1.12 eV above the median of 6 series of measurements (whose values span 0.6 eV). In the check's Hf₀.₇Si₀.₃O₂ on Si, the insulator's conduction edge over the channel's valence edge is 0.37 eV below the median of 2 series of measurements (whose values span 0.5 eV), and the barrier for holes is 1.20 eV above the median of 2 series of measurements (whose values span 0.6 eV). In the check's Hf₀.₉Si₀.₁O₂ on Si, the insulator's conduction edge over the channel's valence edge is 0.25 eV below one group's measured value, and the barrier for holes is 0.63 eV above one group's measured value. This design may miss by another amount.", "this_stack": {"electron_barrier_ev": 1.391, "hole_barrier_ev": 3.593, "r2scan_gap_at_one_k_point_ev": 1.161}, "mean_of_all_stacks": {"electron_barrier_ev": 1.491, "hole_barrier_ev": 3.492, "percent_with_a_gap": 100.0}, "partly_crystallised": false, "strongest_bragg_peak_of_the_cations": 0.365, "mean_atom_of_the_channel_faces": {"bonds_to_insulator_anions": 2.0, "bonds_to_insulator_cations": 0.0, "bonds_along_the_face": 0.0, "share_with_under_four_bonds": 0.0}, "largest_force_left_ev_angstrom": 0.071, "quench_ps": 13.8, "structure_from_learned_potential": {"lattice_angstrom": [[10.88, 0.0, 0.0], [0.0, 10.88, 0.0], [0.0, 0.0, 30.193]], "sites_fractional": [["Si", 0.9764, 0.9876, 0.452], ["Si", 0.2667, 0.2684, 0.4561], ["Si", 0.9782, 0.4766, 0.4489], ["Si", 0.2672, 0.76, 0.4567], ["Si", 0.4694, 0.978, 0.4554], ["Si", 0.7653, 0.2823, 0.4471], ["Si", 0.4682, 0.4863, 0.452], ["Si", 0.7839, 0.7637, 0.4549], ["Si", 0.1251, 0.3694, 0.4069], ["Si", 0.3706, 0.1235, 0.409], ["Si", 0.1242, 0.8744, 0.411], ["Si", 0.3647, 0.6241, 0.4055], ["Si", 0.6197, 0.3873, 0.4056], ["Si", 0.8702, 0.1277, 0.4059], ["Si", 0.6243, 0.8711, 0.4126], ["Si", 0.8776, 0.6249, 0.405], ["Si", 0.0006, 0.2472, 0.3608], ["Si", 0.2474, 0.9995, 0.3627], ["Si", 0.0041, 0.7512, 0.3616], ["Si", 0.2446, 0.4974, 0.3605], ["Si", 0.499, 0.2488, 0.3624], ["Si", 0.7446, 0.9968, 0.3627], ["Si", 0.5012, 0.7491, 0.363], ["Si", 0.7483, 0.5048, 0.3599], ["Si", 0.125, 0.125, 0.3153], ["Si", 0.375, 0.375, 0.3153], ["Si", 0.125, 0.625, 0.3153], ["Si", 0.375, 0.875, 0.3153], ["Si", 0.625, 0.125, 0.3153], ["Si", 0.875, 0.375, 0.3153], ["Si", 0.625, 0.625, 0.3153], ["Si", 0.875, 0.875, 0.3153], ["Si", 0.0, 0.0, 0.2703], ["Si", 0.25, 0.25, 0.2703], ["Si", 0.0, 0.5, 0.2703], ["Si", 0.25, 0.75, 0.2703], ["Si", 0.5, 0.0, 0.2703], ["Si", 0.75, 0.25, 0.2703], ["Si", 0.5, 0.5, 0.2703], ["Si", 0.75, 0.75, 0.2703], ["Si", 0.125, 0.375, 0.2252], ["Si", 0.375, 0.125, 0.2252], ["Si", 0.125, 0.875, 0.2252], ["Si", 0.375, 0.625, 0.2252], ["Si", 0.625, 0.375, 0.2252], ["Si", 0.875, 0.125, 0.2252], ["Si", 0.625, 0.875, 0.2252], ["Si", 0.875, 0.625, 0.2252], ["Si", 0.0, 0.25, 0.1802], ["Si", 0.25, 0.0, 0.1802], ["Si", 0.0, 0.75, 0.1802], ["Si", 0.25, 0.5, 0.1802], ["Si", 0.5, 0.25, 0.1802], ["Si", 0.75, 0.0, 0.1802], ["Si", 0.5, 0.75, 0.1802], ["Si", 0.75, 0.5, 0.1802], ["Si", 0.125, 0.125, 0.1351], ["Si", 0.375, 0.375, 0.1351], ["Si", 0.125, 0.625, 0.1351], ["Si", 0.375, 0.875, 0.1351], ["Si", 0.625, 0.125, 0.1351], ["Si", 0.875, 0.375, 0.1351], ["Si", 0.625, 0.625, 0.1351], ["Si", 0.875, 0.875, 0.1351], ["Si", 0.9936, 0.0058, 0.0883], ["Si", 0.2477, 0.2525, 0.0871], ["Si", 0.9928, 0.5061, 0.0901], ["Si", 0.2451, 0.7535, 0.0902], ["Si", 0.4898, 0.0083, 0.09], ["Si", 0.7535, 0.2485, 0.091], ["Si", 0.4985, 0.5006, 0.0894], ["Si", 0.7437, 0.7558, 0.0878], ["Si", 0.117, 0.3831, 0.0449], ["Si", 0.369, 0.126, 0.039], ["Si", 0.1114, 0.8731, 0.0449], ["Si", 0.3726, 0.6289, 0.0455], ["Si", 0.6254, 0.3677, 0.0476], ["Si", 0.8752, 0.1362, 0.0406], ["Si", 0.6145, 0.8895, 0.0448], ["Si", 0.8648, 0.626, 0.0425], ["Si", 0.9833, 0.285, 0.9942], ["Si", 0.2498, 0.9734, 0.9981], ["Si", 0.0052, 0.7314, 0.9965], ["Si", 0.22, 0.5309, 0.0023], ["Si", 0.5217, 0.2398, 0.9973], ["Si", 0.7229, 0.0305, 0.9997], ["Si", 0.472, 0.7785, 0.0013], ["Si", 0.7593, 0.4735, 0.001], ["O", 0.3877, 0.2311, 0.8053], ["O", 0.1399, 0.6919, 0.6157], ["O", 0.3277, 0.1018, 0.6793], ["O", 0.1074, 0.4547, 0.5817], ["O", 0.527, 0.7967, 0.8243], ["O", 0.3661, 0.3398, 0.719], ["Hf", 0.6931, 0.0956, 0.7642], ["O", 0.5794, 0.7365, 0.5468], ["O", 0.5609, 0.5461, 0.8671], ["O", 0.3556, 0.8668, 0.9855], ["Hf", 0.4957, 0.4666, 0.7288], ["O", 0.7344, 0.5223, 0.7017], ["O", 0.0119, 0.0386, 0.5013], ["O", 0.7767, 0.697, 0.5027], ["O", 0.361, 0.6955, 0.8898], ["O", 0.346, 0.4423, 0.8741], ["O", 0.3877, 0.816, 0.5905], ["O", 0.9076, 0.5095, 0.8857], ["O", 0.5718, 0.3631, 0.6697], ["Hf", 0.6699, 0.9641, 0.6557], ["O", 0.2454, 0.7039, 0.5081], ["O", 0.6718, 0.337, 0.8796], ["O", 0.3781, 0.8587, 0.4673], ["O", 0.4604, 0.1944, 0.8869], ["Hf", 0.293, 0.6, 0.8332], ["O", 0.6201, 0.3932, 0.7722], ["O", 0.1308, 0.7218, 0.855], ["Hf", 0.6586, 0.1487, 0.8903], ["O", 0.8695, 0.3813, 0.9833], ["Hf", 0.3721, 0.1555, 0.7459], ["O", 0.19, 0.9682, 0.6231], ["Hf", 0.356, 0.9168, 0.6458], ["O", 0.7193, 0.0239, 0.5399], ["O", 0.1851, 0.9944, 0.9509], ["Hf", 0.7322, 0.5085, 0.8937], ["O", 0.4025, 0.9449, 0.89], ["O", 0.5318, 0.858, 0.6854], ["O", 0.8868, 0.7822, 0.8432], ["O", 0.5518, 0.1209, 0.7241], ["O", 0.0603, 0.2503, 0.9492], ["Hf", 0.7588, 0.7028, 0.5685], ["O", 0.8337, 0.1571, 0.9073], ["O", 0.7101, 0.716, 0.8896], ["O", 0.9261, 0.9974, 0.6174], ["O", 0.9917, 0.3904, 0.7561], ["O", 0.8732, 0.8832, 0.4679], ["Lu", 0.339, 0.3371, 0.5513], ["O", 0.9444, 0.811, 0.5663], ["Hf", 0.1934, 0.4173, 0.7477], ["Hf", 0.6797, 0.2101, 0.5528], ["Hf", 0.894, 0.0024, 0.5496], ["O", 0.0338, 0.8374, 0.689], ["O", 0.0468, 0.2269, 0.6141], ["Hf", 0.6221, 0.6889, 0.6853], ["O", 0.5903, 0.6755, 0.7508], ["O", 0.8, 0.0407, 0.6999], ["Lu", 0.0623, 0.6315, 0.5497], ["O", 0.7001, 0.1436, 0.6298], ["Hf", 0.3434, 0.0842, 0.8479], ["O", 0.6241, 0.1356, 0.9743], ["Hf", 0.7058, 0.4406, 0.637], ["Hf", 0.1638, 0.7422, 0.7303], ["Hf", 0.0547, 0.8524, 0.624], ["Hf", 0.4074, 0.6673, 0.5448], ["Lu", 0.5466, 0.9255, 0.5586], ["O", 0.9811, 0.0041, 0.7748], ["O", 0.4626, 0.5919, 0.6821], ["Hf", 0.833, 0.8554, 0.908], ["O", 0.993, 0.2088, 0.8314], ["Lu", 0.5086, 0.3645, 0.8362], ["O", 0.2735, 0.4792, 0.956], ["Hf", 0.1723, 0.2115, 0.6609], ["Lu", 0.2278, 0.5127, 0.6367], ["Lu", 0.4772, 0.2122, 0.6416], ["Lu", 0.4412, 0.8252, 0.7596], ["Hf", 0.0398, 0.8811, 0.825], ["O", 0.1946, 0.5783, 0.71], ["O", 0.7898, 0.9413, 0.9654], ["O", 0.8709, 0.3544, 0.6451], ["O", 0.8873, 0.5623, 0.5784], ["O", 0.3552, 0.5266, 0.5798], ["O", 0.7336, 0.3787, 0.575], ["O", 0.0063, 0.7634, 0.7688], ["O", 0.7714, 0.8067, 0.6869], ["O", 0.6643, 0.9517, 0.891], ["O", 0.4646, 0.3325, 0.9607], ["O", 0.0363, 0.535, 0.4924], ["Hf", 0.0012, 0.197, 0.7667], ["O", 0.381, 0.501, 0.7823], ["O", 0.2794, 0.7354, 0.7829], ["O", 0.6878, 0.2399, 0.4899], ["O", 0.7064, 0.8624, 0.6036], ["O", 0.4972, 0.0319, 0.5036], ["O", 0.1235, 0.6396, 0.9878], ["O", 0.1979, 0.9552, 0.8442], ["O", 0.9562, 0.767, 0.9475], ["O", 0.5033, 0.0165, 0.6227], ["O", 0.1844, 0.2218, 0.753], ["O", 0.9794, 0.9641, 0.8833], ["Lu", 0.2308, 0.8485, 0.9034], ["O", 0.8071, 0.5576, 0.8], ["Hf", 0.5323, 0.8134, 0.8891], ["O", 0.6793, 0.5148, 0.9571], ["Hf", 0.8892, 0.16, 0.6475], ["O", 0.8132, 0.2343, 0.756], ["O", 0.0154, 0.1482, 0.6958], ["O", 0.3785, 0.0025, 0.7827], ["O", 0.4862, 0.5569, 0.4986], ["O", 0.8737, 0.1928, 0.5644], ["Hf", 0.7989, 0.4286, 0.7544], ["Hf", 0.9417, 0.3707, 0.5821], ["Hf", 0.8887, 0.8902, 0.729], ["O", 0.6433, 0.1352, 0.8242], ["O", 0.1499, 0.5075, 0.8073], ["O", 0.8752, 0.3741, 0.4654], ["O", 0.5054, 0.2466, 0.5717], ["O", 0.6696, 0.6154, 0.6223], ["O", 0.2257, 0.2386, 0.5062], ["O", 0.145, 0.3775, 0.6822], ["Hf", 0.0108, 0.1488, 0.892], ["O", 0.7384, 0.9101, 0.7721], ["O", 0.3031, 0.2974, 0.6204], ["Lu", 0.7069, 0.7326, 0.809], ["O", 0.5219, 0.7257, 0.9538], ["Lu", 0.9839, 0.594, 0.8329], ["Lu", 0.4531, 0.5421, 0.9289], ["Lu", 0.2964, 0.3008, 0.9207], ["O", 0.2963, 0.8403, 0.7029], ["O", 0.2067, 0.1753, 0.8792], ["O", 0.3783, 0.3708, 0.4691]]}, "structure_after_r2scan": {"lattice_angstrom": [[10.88, 0.0, 0.0], [0.0, 10.88, 0.0], [0.0, 0.0, 30.193]], "sites_fractional": [["Si", 0.9818, 0.984, 0.45], ["Si", 0.2732, 0.266, 0.4552], ["Si", 0.9841, 0.4758, 0.4473], ["Si", 0.2737, 0.7563, 0.4557], ["Si", 0.4769, 0.9728, 0.4544], ["Si", 0.7713, 0.2813, 0.4458], ["Si", 0.4734, 0.4846, 0.4495], ["Si", 0.7884, 0.7615, 0.4534], ["Si", 0.1297, 0.3666, 0.4069], ["Si", 0.3756, 0.1202, 0.4093], ["Si", 0.1288, 0.8707, 0.4104], ["Si", 0.3672, 0.6211, 0.4043], ["Si", 0.6241, 0.3846, 0.4049], ["Si", 0.8742, 0.126, 0.4055], ["Si", 0.6278, 0.8673, 0.4118], ["Si", 0.881, 0.623, 0.4042], ["Si", 0.002, 0.2476, 0.3603], ["Si", 0.2495, 0.9993, 0.3624], ["Si", 0.0051, 0.7512, 0.3609], ["Si", 0.2449, 0.4962, 0.3598], ["Si", 0.4998, 0.2484, 0.362], ["Si", 0.7464, 0.9963, 0.3623], ["Si", 0.5017, 0.7488, 0.3622], ["Si", 0.7498, 0.5045, 0.3593], ["Si", 0.125, 0.125, 0.3153], ["Si", 0.375, 0.375, 0.3153], ["Si", 0.125, 0.625, 0.3153], ["Si", 0.375, 0.875, 0.3153], ["Si", 0.625, 0.125, 0.3153], ["Si", 0.875, 0.375, 0.3153], ["Si", 0.625, 0.625, 0.3153], ["Si", 0.875, 0.875, 0.3153], ["Si", 0.0, 0.0, 0.2703], ["Si", 0.25, 0.25, 0.2703], ["Si", 0.0, 0.5, 0.2703], ["Si", 0.25, 0.75, 0.2703], ["Si", 0.5, 0.0, 0.2703], ["Si", 0.75, 0.25, 0.2703], ["Si", 0.5, 0.5, 0.2703], ["Si", 0.75, 0.75, 0.2703], ["Si", 0.125, 0.375, 0.2252], ["Si", 0.375, 0.125, 0.2252], ["Si", 0.125, 0.875, 0.2252], ["Si", 0.375, 0.625, 0.2252], ["Si", 0.625, 0.375, 0.2252], ["Si", 0.875, 0.125, 0.2252], ["Si", 0.625, 0.875, 0.2252], ["Si", 0.875, 0.625, 0.2252], ["Si", 0.0, 0.25, 0.1802], ["Si", 0.25, 0.0, 0.1802], ["Si", 0.0, 0.75, 0.1802], ["Si", 0.25, 0.5, 0.1802], ["Si", 0.5, 0.25, 0.1802], ["Si", 0.75, 0.0, 0.1802], ["Si", 0.5, 0.75, 0.1802], ["Si", 0.75, 0.5, 0.1802], ["Si", 0.125, 0.125, 0.1351], ["Si", 0.375, 0.375, 0.1351], ["Si", 0.125, 0.625, 0.1351], ["Si", 0.375, 0.875, 0.1351], ["Si", 0.625, 0.125, 0.1351], ["Si", 0.875, 0.375, 0.1351], ["Si", 0.625, 0.625, 0.1351], ["Si", 0.875, 0.875, 0.1351], ["Si", 0.9973, 0.0027, 0.0883], ["Si", 0.2511, 0.2501, 0.0869], ["Si", 0.9962, 0.5034, 0.0903], ["Si", 0.2481, 0.7518, 0.0901], ["Si", 0.4926, 0.0062, 0.0894], ["Si", 0.7575, 0.2453, 0.0914], ["Si", 0.5017, 0.4983, 0.0896], ["Si", 0.7461, 0.7537, 0.0878], ["Si", 0.1228, 0.382, 0.0448], ["Si", 0.3738, 0.125, 0.0371], ["Si", 0.1172, 0.872, 0.0442], ["Si", 0.3776, 0.6277, 0.0455], ["Si", 0.6309, 0.3658, 0.0482], ["Si", 0.8812, 0.1338, 0.0408], ["Si", 0.6184, 0.8875, 0.0443], ["Si", 0.8707, 0.6245, 0.0427], ["Si", 0.99, 0.2829, 0.9947], ["Si", 0.254, 0.9722, 0.9966], ["Si", 0.0152, 0.7263, 0.9972], ["Si", 0.2283, 0.5282, 0.0022], ["Si", 0.5344, 0.2365, 0.9971], ["Si", 0.7319, 0.0263, 0.9999], ["Si", 0.4751, 0.7779, 0.0009], ["Si", 0.7678, 0.4696, 0.0024], ["O", 0.408, 0.2264, 0.8058], ["O", 0.1597, 0.6852, 0.6147], ["O", 0.3512, 0.0957, 0.6793], ["O", 0.1254, 0.4463, 0.5801], ["O", 0.5471, 0.7888, 0.8242], ["O", 0.3864, 0.338, 0.7214], ["Hf", 0.716, 0.0855, 0.7644], ["O", 0.5932, 0.7265, 0.5478], ["O", 0.5828, 0.5389, 0.8687], ["O", 0.3568, 0.8618, 0.9822], ["Hf", 0.5192, 0.4624, 0.7307], ["O", 0.7596, 0.5131, 0.7016], ["O", 0.0223, 0.0305, 0.4994], ["O", 0.7875, 0.6957, 0.5018], ["O", 0.3814, 0.6896, 0.8892], ["O", 0.3659, 0.4377, 0.8747], ["O", 0.4023, 0.8124, 0.5897], ["O", 0.9266, 0.5058, 0.8856], ["O", 0.5928, 0.3566, 0.6694], ["Hf", 0.6947, 0.9556, 0.6545], ["O", 0.2553, 0.6988, 0.5074], ["O", 0.6961, 0.3305, 0.8796], ["O", 0.384, 0.8551, 0.4664], ["O", 0.4827, 0.1886, 0.8866], ["Hf", 0.3178, 0.5923, 0.833], ["O", 0.645, 0.3829, 0.7724], ["O", 0.1521, 0.7175, 0.8548], ["Hf", 0.6798, 0.1427, 0.8905], ["O", 0.8761, 0.3785, 0.9819], ["Hf", 0.3946, 0.1511, 0.7467], ["O", 0.2098, 0.965, 0.6239], ["Hf", 0.3773, 0.911, 0.6457], ["O", 0.7342, 0.0195, 0.5399], ["O", 0.1894, 0.9936, 0.9487], ["Hf", 0.7519, 0.502, 0.8958], ["O", 0.4212, 0.9394, 0.8901], ["O", 0.5552, 0.851, 0.6845], ["O", 0.9064, 0.7745, 0.8427], ["O", 0.5737, 0.1153, 0.7253], ["O", 0.0691, 0.2458, 0.9503], ["Hf", 0.7766, 0.6941, 0.5676], ["O", 0.8553, 0.1452, 0.9064], ["O", 0.7283, 0.7111, 0.8899], ["O", 0.9465, 0.9925, 0.6168], ["O", 0.0142, 0.3794, 0.7552], ["O", 0.8756, 0.8826, 0.4651], ["Lu", 0.3547, 0.3304, 0.5502], ["O", 0.9632, 0.8035, 0.5657], ["Hf", 0.2066, 0.4067, 0.7457], ["Hf", 0.6969, 0.2048, 0.5516], ["Hf", 0.9094, 0.9967, 0.5491], ["O", 0.0565, 0.8272, 0.6882], ["O", 0.0646, 0.2164, 0.6131], ["Hf", 0.6459, 0.682, 0.6854], ["O", 0.6159, 0.6684, 0.7507], ["O", 0.8231, 0.0307, 0.6997], ["Lu", 0.0787, 0.6253, 0.5487], ["O", 0.7217, 0.1368, 0.6303], ["Hf", 0.3632, 0.0801, 0.8486], ["O", 0.6359, 0.1327, 0.9738], ["Hf", 0.7273, 0.4338, 0.6373], ["Hf", 0.1882, 0.7326, 0.7302], ["Hf", 0.0753, 0.8468, 0.6233], ["Hf", 0.4203, 0.6622, 0.5437], ["Lu", 0.564, 0.9176, 0.5579], ["O", 0.9999, 0.9953, 0.7745], ["O", 0.4858, 0.586, 0.6833], ["Hf", 0.8487, 0.8529, 0.9082], ["O", 0.0185, 0.1944, 0.8327], ["Lu", 0.5308, 0.3591, 0.837], ["O", 0.2889, 0.4754, 0.9569], ["Hf", 0.1923, 0.1975, 0.6588], ["Lu", 0.2443, 0.5034, 0.6354], ["Lu", 0.4991, 0.2053, 0.6412], ["Lu", 0.4655, 0.8205, 0.7594], ["Hf", 0.0596, 0.8745, 0.8254], ["O", 0.2145, 0.569, 0.7085], ["O", 0.7996, 0.9393, 0.9648], ["O", 0.8923, 0.3461, 0.6445], ["O", 0.9044, 0.5537, 0.577], ["O", 0.3722, 0.5199, 0.5785], ["O", 0.7527, 0.3708, 0.5754], ["O", 0.0316, 0.7564, 0.7685], ["O", 0.7957, 0.799, 0.6852], ["O", 0.6804, 0.9462, 0.8901], ["O", 0.4845, 0.3306, 0.9593], ["O", 0.0443, 0.5336, 0.4908], ["Hf", 0.0236, 0.1854, 0.7681], ["O", 0.4194, 0.4998, 0.7866], ["O", 0.3055, 0.7266, 0.7818], ["O", 0.696, 0.2384, 0.4893], ["O", 0.7284, 0.8556, 0.6017], ["O", 0.5096, 0.0223, 0.5031], ["O", 0.1322, 0.6352, 0.9858], ["O", 0.2159, 0.9527, 0.8446], ["O", 0.9645, 0.7628, 0.9485], ["O", 0.5254, 0.0094, 0.6221], ["O", 0.2057, 0.2129, 0.7535], ["O", 0.9975, 0.9539, 0.8833], ["Lu", 0.2505, 0.8421, 0.904], ["O", 0.8337, 0.5522, 0.7978], ["Hf", 0.5509, 0.8075, 0.8892], ["O", 0.6886, 0.5129, 0.9581], ["Hf", 0.9102, 0.1529, 0.6489], ["O", 0.8368, 0.2237, 0.7558], ["O", 0.0395, 0.1377, 0.6958], ["O", 0.3991, 0.9969, 0.7829], ["O", 0.4949, 0.5569, 0.4958], ["O", 0.8922, 0.1865, 0.5616], ["Hf", 0.8215, 0.419, 0.7544], ["Hf", 0.96, 0.3606, 0.581], ["Hf", 0.9123, 0.8789, 0.7288], ["O", 0.6677, 0.1269, 0.8241], ["O", 0.1737, 0.5044, 0.8049], ["O", 0.8797, 0.3746, 0.4639], ["O", 0.5231, 0.2404, 0.571], ["O", 0.6907, 0.6084, 0.6227], ["O", 0.2362, 0.2353, 0.5058], ["O", 0.1647, 0.3645, 0.6805], ["Hf", 0.0355, 0.136, 0.8944], ["O", 0.7591, 0.8988, 0.7712], ["O", 0.3219, 0.2878, 0.6194], ["Lu", 0.7282, 0.7235, 0.8099], ["O", 0.5332, 0.7247, 0.9545], ["Lu", 0.0065, 0.5891, 0.833], ["Lu", 0.4724, 0.5376, 0.9312], ["Lu", 0.3153, 0.2991, 0.9215], ["O", 0.319, 0.832, 0.7023], ["O", 0.2285, 0.1722, 0.8802], ["O", 0.3846, 0.3696, 0.4676]]}, "definitions": "The barrier for holes is the channel's valence edge less the insulator's, and that for electrons is the insulator's conduction edge less the channel's. By our own rule, the glass's valence edge passes over one filled level for every 20 anions, which in oxides usually puts it 0.2 to 0.7 eV under the highest, and with nitrogen can put it further. Its conduction edge passes over up to as many empty levels that are spread over fewer than ten atoms.", "run_times": ["r²SCAN and HSE06 on the channel's crystal in our DFT code (8 atoms): 26 s on 16 vCPUs (Intel Xeon).", "melt, quench and vibrations of the glass with PET-MAD, 6 runs (97 atoms): 1,562 to 2,015 s each on 4 vCPUs (AMD EPYC).", "r²SCAN relaxation of the glass in our DFT code, 6 runs (97 atoms): 125 to 621 s each on 16 vCPUs (AMD EPYC, Intel Xeon).", "levels of the glass in our DFT code, once with HSE06 and twice with dielectric-dependent PBE0, 6 runs (97 atoms): 399 to 731 s each on 16 vCPUs (AMD EPYC, Intel Xeon).", "melt and quench of the insulator on the channel with PET-MAD, 10 runs (218 atoms): 558 to 1,897 s each on 16 vCPUs (AMD EPYC, Intel Xeon).", "r²SCAN relaxation of the stack in our DFT code, 10 runs (218 atoms): 153 to 348 s each on 16 vCPUs (AMD EPYC, Intel Xeon)."]}